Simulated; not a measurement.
{"formula": "MoTe2", "space_group": "P6_3/mmc", "property": "a calculation that gave no result", "of": {"calculation": "a search for hops in a learned potential", "settings": {"ion": "Te", "by": "interstitial"}}, "method": {"name": "a search for hops in a learned potential, for the crystal as relaxed in r²SCAN+rVV10", "program": "UPET 0.3.1, and the DFT code"}, "notes": ["The remaining notes are on the crystal's structure and ground state.", "Without spin–orbit coupling, a narrow gap in r²SCAN+rVV10 of a compound of Sb, Te, Hg or Tl can be too wide as well as too narrow."], "structure": {"cell": {"a": 3.542, "c": 14.18}, "sites": [["Mo", "2c", "1/3", "2/3", 0.25], ["Te", "4f", "1/3", "2/3", 0.6234]], "relaxed_in": "r²SCAN+rVV10", "starting_structure": "a measured one from the Crystallography Open Database"}, "ground_state": {"method": "r²SCAN+rVV10", "program": "dft", "energy_above_hull_meV_per_atom": 0, "magnetic_order": "none"}, "notes_on_the_results": {"notes": ["No barrier is given for interstitial Te, since the learned potential PET-MAD lets the extra Te bond to another, as a neutral atom would and an ion wouldn't, so it may have missed the ion's own hops. So DFT had no sound path to calculate. The search ran in the learned potential PET-MAD, in a supercell of 54 atoms that repeats every 10.6 Å, with the crystal's lattice held. The interstitial and its saddles were then relaxed again in a cell of 324 atoms (18.4 Å), whose energies are given. The potential has no notion of charge. The interstitial can rest in several forms. Form A is at (0.00, 0.00, 0.00), with 6 Mo at 4.28 Å and 6 Te at 2.94 Å. Form B, which is 0.10 eV lower, is at (0.00, 0.50, 0.00), with 2 Mo at 4.05 Å, 2 Te at 2.70 Å and 4 more Te at 3.35 Å. Energies are counted from the interstitial's lowest form. The interstitial's lowest hops are one from form B to form B, of 1.77 Å along a, with its saddle at 0.04 eV; one from form B to form A, of 1.75 Å along a, at 0.28 eV in the smaller cell; one from form B to form A, in which 2 atoms move together, by 4.44 and 3.22 Å, at 1.26 eV (1.74 in the smaller cell); one from form B to form B, in which 2 atoms move together, by 3.23 and 3.22 Å, at 1.28 eV (1.75 in the smaller cell); one from form B to form B, in which 2 atoms move together, by 4.09 and 4.07 Å, at 2.00 eV in the smaller cell. A saddle that is given only for the smaller cell couldn't be followed into the larger. Of 12 candidate hops, 5 were followed to a saddle. As the potential relaxes them, without DFT, the hops that it followed to a saddle cross the crystal in the ab plane at 0.04 eV. That figure doesn't count as a value. Every barrier, place, length and energy here, but the perfect crystal's, comes from structures that the learned potential relaxed and DFT didn't. In the supercell the potential has 0.15 eV for the saddle that limits its own easiest path, and on the same structures, with no atom moved, a second potential, PET-OMat, has 0.33 eV."]}, "run_times": {"this_calculation": ["The learned potential PET-MAD, relaxations and nudged elastic bands for an interstitial's hops (55 atoms, at least 5 paths, minima and saddles relaxed again with 325 atoms): 20 min on 16 vCPUs (AMD EPYC)."]}}